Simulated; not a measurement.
{"formula": "AsTeSe2", "space_group": "P1", "property": "electronic permittivity and Born charges", "method": {"name": "HSE06 perturbation theory, with the ions held, on the structure from r²SCAN+rVV10", "program": "dft", "known_error": "In our tests of HSE06 on 19 crystals without moments, the electronic permittivity was typically 2% from the measured one, and at worst 35% too low."}, "notes": ["Those differ slightly, which adds to the error of any difference between the runs, and can by itself fail a check.", "The structure's stability wasn't tested in HSE06.", "The values leave out spin–orbit coupling.", "The remaining notes are on the crystal's structure and ground state.", "Without spin–orbit coupling, a narrow gap in r²SCAN+rVV10 of a compound of Sb, Te, Hg or Tl can be too wide as well as too narrow."], "caution": "Some of these results are doubtful; see the notes after them.", "values": {"electronic_permittivity": null, "refractive_index": null, "principal_refractive_indices": null, "birefringence": null, "reflectance_below_the_gap": null, "electronic_polarisability_Å3_per_formula_unit": null, "electronic_permittivity_tensor": null, "born_charges_e": null}, "structure": {"cell": {"a": 4.731, "b": 6.494, "c": 9.32, "alpha": 83.84, "beta": 103.87, "gamma": 113.53}, "sites": [["As", "1a", 0, 0, 0], ["As", "1a", 0.3457, 0.4919, 0.7896], ["Te", "1a", 0.1882, 0.0903, 0.4046], ["Te", "1a", 0.127, 0.4928, 0.3755], ["Se", "1a", -0.1098, 0.4771, 0.5986], ["Se", "1a", 0.0659, 0.3917, -0.0098], ["Se", "1a", 0.5315, 0.8936, 0.8015], ["Se", "1a", 0.7211, 0.8827, 0.1993]], "relaxed_in": "r²SCAN+rVV10", "starting_structure": "a calculated one from the Alexandria database"}, "ground_state": {"method": "r²SCAN+rVV10", "program": "dft", "energy_above_hull_meV_per_atom": 67, "magnetic_order": "none"}, "notes_on_the_results": {"notes": ["The numbers that follow are only as calculated, and are too unsure to count as results. The response to a field didn't converge with the k-points of our usual mesh, and a run on a finer one gave no result.", "Electronic permittivity ε∞, with the ions held: principal values of 5.66, 7.11 and 8.52, with a mean of 7.10. Well below the gap and above the vibrations, the mean gives a refractive index of 2.664, and the birefringence is 0.540. Light that passes straight through the layers has indices of 2.659 and 2.919, which differ by 0.260.", "Born charges in e, as means over directions, with their range over an element's sites: As +1.60 to +1.73, Te +0.47 to +0.70, Se −1.38 to −0.97.", "Where the gap without exact exchange is narrow or closed, as it is here, HSE06's electronic permittivity can be far off.", "The remaining notes are on the crystal's structure and ground state.", "The crystal's relaxation moved far from the starting structure."]}, "run_times": {"this_property": ["HSE06 single point (8 atoms, 32 k-points): 29 s on 16 vCPUs (AMD EPYC).", "HSE06 DFPT permittivity and Born charges with their ground state (8 atoms, 32 k-points): 11 min on 32 vCPUs (AMD EPYC).", "r²SCAN DFPT permittivity and Born charges with their ground state (8 atoms, 32 k-points): 69 s on 16 vCPUs (AMD EPYC).", "r²SCAN DFPT permittivity and Born charges with their ground state (8 atoms, 105 k-points, further k-points of its own for the field's response): 82 s on 16 vCPUs (AMD EPYC).", "HSE06 DFPT permittivity and Born charges with their ground state, unfinished (8 atoms, 160 k-points): 10 h on 32 vCPUs (AMD EPYC).", "Together these used 327 vCPU-hours."]}}